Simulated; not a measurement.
{"formula": "Y4SiPTe2", "space_group": "P2/m", "property": "orbital make-up of the electronic states", "method": {"name": "r²SCAN+rVV10, with Löwdin's projections of the states", "program": "our DFT code", "known_error": "In our tests on 61 crystals, our DFT code and VASP agreed within 0.05 eV on a centre and 1 point on a share nine times in ten, but another choice of orbitals often changes a share by 10 to 60% of itself, and typically moves a centre by 0.1 eV, or by 0.3 for an early metal's d and 0.7 for a metal's p."}, "notes": ["Our DFT code projects the states on free atoms' orbitals, made orthogonal by Löwdin's method, and our own script averages over energy, so counts and shares are approximate.", "A shell's centre is the mean energy of the middle 80% of its filled states, over all its element's atoms, and its marks are the means around their 10% and 90% points. Its count includes its share of the bonds, so a formally empty shell has one too.", "Energies are from the Fermi level, and states are counted down to −17 eV. A shell may have gaps between its marks, so its centre is a mean and needn't be a level. Weight in a distant band can pull a mark far out, and the centre too.", "Densities of states are of both spins, and are converged to about 5%, except beside narrow peaks and in dips. Those at the Fermi level are averaged over about 0.1 eV, so beside a steep edge they take in its tail.", "The rest of the states lies in shells that aren't named, such as most elements' outer s, or in no orbital, as between the atoms. Most metals' empty p shells aren't projected on, so their neighbours' counts and shares take in part of that weight.", "The d shell of Y is wide enough to take in part of the neighbours' states, so its weight in the filled states and at the Fermi level can be too high.", "These states are calculated without spin–orbit coupling, which would split Te 5p."], "values": {"filled_shells": {"Y 4d": {"electrons_per_atom": 2.0, "centre_eV": null, "lower_mark_eV": null, "upper_mark_eV": -0.8}, "Si 3p": {"electrons_per_atom": 3.3, "centre_eV": -1.84, "lower_mark_eV": -3.4, "upper_mark_eV": -1.2}, "P 3p": {"electrons_per_atom": 4.0, "centre_eV": -3.18, "lower_mark_eV": -4.4, "upper_mark_eV": -2.3}, "Te 5s": {"electrons_per_atom": 1.6, "centre_eV": -12.23, "lower_mark_eV": -12.6, "upper_mark_eV": -11.6}, "Te 5p": {"electrons_per_atom": 4.6, "centre_eV": -3.86, "lower_mark_eV": -5.0, "upper_mark_eV": -2.5}}, "states_at_the_fermi_level_per_eV_per_atom": 0.28, "mean_states_per_eV_per_atom_in_ranges_from_the_fermi_level": {"−1.5 to 0 eV": 0.22, "−0.3 to 0 eV": 0.22, "0 to 0.3 eV": 0.35, "0 to 1.5 eV": 0.43}, "shares_at_the_fermi_level_percent": {"Y 4d": 82, "Te 5p": 6, "Si 3p": 4, "P 3p": 2, "the rest": 5}, "states_at_the_fermi_level_per_eV_per_atom_of_its_element": {"Y 4d": 0.45, "Si 3p": 0.091, "P 3p": 0.046, "Te 5s": 0.002, "Te 5p": 0.067}}, "structure": {"cell": {"a": 7.217, "b": 4.167, "c": 7.437, "beta": 108.97}, "sites": [["Y", "2m", 0.2612, 0, 0.7856], ["Y", "2n", 0.2397, 0.5, 0.2172], ["Si", "1a", 0, 0, 0], ["P", "1e", 0.5, 0.5, 0], ["Te", "1f", 0, 0.5, 0.5], ["Te", "1g", 0.5, 0, 0.5]], "relaxed_in": "r²SCAN+rVV10", "starting_structure": "a calculated one from the Alexandria database"}, "ground_state": {"method": "r²SCAN+rVV10", "program": "our DFT code", "energy_above_hull_meV_per_atom": 1, "magnetic_order": "none"}, "notes_on_the_results": {"notes": ["Part of Y 4d lies far down, among the s bands, which pull its lower mark down to −8.3 eV, and can pull its centre too, which comes out at −3.12 eV, so neither is given as a value.", "Within 1.5 eV of the Fermi level the density of states, per eV and atom and averaged over about 0.1 eV, is highest (0.85) at the lower end of that range. Within 1.5 eV of the Fermi level it is lowest (0.066) at −0.75 eV."]}, "run_times": {"this_property": ["Our DFT code, r²SCAN+rVV10 single point with density of states (8 atoms, 225 k-points, 1,600-point k-mesh for the density of states): 29 s on 16 vCPUs (AMD EPYC)."]}}